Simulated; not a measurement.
{"material": "amorphous Ti₈₅Bi₁₅ oxide", "nominal_atomic_percent": {"Bi": 5.13, "O": 65.81, "Ti": 29.06}, "how_its_cells_were_made": "The learned potential PET-MAD-S 1.6 cooled 6 melts of about 100 atoms (starting temperature 3100 to 3200 K) at 68 to 71 K/ps, with its pressure corrected to DFT's, to 45% of their starting temperature, and then to 300 K in a few ps. VASP, in r²SCAN+rVV10 without spin, then relaxed each glass's atoms and volume at 0 K. Springs kept the hot anions from pairing. So fast a quench leaves more disorder than a real glass has, and the composition may really crystallise or unmix.", "cell": "Number 2 of 6. One cell's values scatter about the glass's.", "atoms_in_the_cell": {"Bi": 4, "O": 64, "Ti": 29}, "structure": {"method": "A learned potential's quench, last relaxed in r²SCAN+rVV10 by our DFT code.", "cubic_cell_side_angstrom": 10.414, "positions_angstrom": {"Bi": [[10.37, 7.49, 6.05], [7.85, 2.26, 10.07], [7.94, 5.05, 2.65], [3.87, 7.21, 7.14]], "O": [[9.85, 8.57, 4.13], [1.38, 3.15, 0.8], [3.63, 5.04, 0.64], [6.3, 5.31, 4.65], [8.24, 8.35, 6.18], [3.79, 0.2, 6.09], [3.89, 2.57, 10.39], [7.49, 0.03, 10.4], [10.28, 4.11, 3.12], [7.9, 5.57, 10.02], [1.32, 3.01, 5.0], [1.62, 6.5, 2.01], [2.14, 1.29, 9.41], [1.92, 6.94, 8.48], [6.32, 8.64, 8.44], [1.2, 1.17, 7.14], [6.4, 3.02, 5.94], [5.92, 1.07, 4.31], [4.1, 2.94, 4.96], [9.5, 9.31, 1.95], [9.15, 6.71, 1.82], [5.82, 3.75, 9.77], [4.95, 10.1, 1.22], [8.98, 1.3, 8.06], [8.84, 3.51, 1.15], [4.17, 2.22, 7.54], [5.88, 5.13, 1.68], [5.73, 8.13, 5.81], [9.46, 1.39, 3.0], [0.52, 8.08, 0.45], [6.63, 0.7, 6.86], [0.13, 3.35, 8.64], [6.42, 2.23, 1.62], [1.66, 1.77, 2.65], [9.03, 0.58, 5.42], [3.67, 5.71, 5.25], [0.84, 6.45, 4.23], [0.55, 5.43, 10.31], [0.82, 5.22, 6.5], [1.96, 8.63, 3.13], [9.36, 3.12, 5.74], [0.42, 9.67, 9.02], [7.7, 3.6, 8.03], [1.23, 0.21, 4.73], [3.5, 7.96, 0.2], [8.51, 8.24, 10.17], [5.34, 6.3, 9.44], [4.99, 4.73, 7.44], [4.06, 2.22, 2.34], [3.98, 10.12, 3.4], [4.8, 0.25, 9.13], [8.97, 5.91, 5.19], [7.07, 6.16, 7.12], [2.94, 9.17, 8.1], [2.68, 4.58, 3.06], [2.56, 4.41, 8.59], [7.26, 9.91, 2.89], [4.04, 7.25, 2.63], [2.29, 10.16, 0.96], [9.81, 6.42, 8.31], [6.21, 7.98, 0.92], [9.96, 1.21, 0.2], [2.71, 8.0, 5.44], [7.27, 7.27, 3.4]], "Ti": [[2.79, 9.72, 4.74], [5.1, 3.48, 1.13], [5.99, 9.56, 10.02], [6.8, 9.22, 6.83], [3.43, 9.01, 1.87], [10.26, 2.64, 1.95], [9.42, 6.59, 10.06], [5.06, 4.44, 5.62], [3.31, 0.57, 8.14], [2.7, 2.93, 3.71], [0.31, 1.5, 5.63], [0.3, 1.55, 8.79], [2.58, 1.59, 0.96], [10.4, 4.54, 5.01], [1.9, 8.4, 9.52], [0.3, 7.78, 2.58], [8.94, 10.25, 3.73], [1.88, 4.95, 1.13], [7.7, 8.24, 1.97], [4.85, 6.56, 0.71], [5.61, 0.79, 2.58], [9.69, 9.62, 0.04], [0.83, 5.03, 8.39], [4.11, 3.58, 8.74], [5.21, 1.52, 5.89], [7.21, 6.78, 5.4], [6.76, 5.22, 8.64], [2.74, 6.58, 3.8], [7.98, 2.33, 6.77]]}}, "density": {"method": "The volume that VASP's r²SCAN+rVV10 gave after the learned potential's quench.", "known_error": "It was 4% from the measured density (root mean square) in 45 oxide glasses and dense films.", "g_per_cm3": 4.78}, "thermal_conductivity": {"method": "Calculated by the harmonic theory of Allen and Feldman, in r²SCAN+rVV10 without spin, by our plane-wave PAW DFT code. That relaxed the cell's atoms again at its volume, to 0.003 eV/Å, and found its force constants by perturbation theory, at 500 eV and Γ. They were interpolated to 4×4×4 wavevectors, with the long-ranged forces of the Born charges. A mode's diffusivity sums its couplings to the others by the heat flux, and we gave that sum's delta function a Gaussian's standard deviation of 1.2 meV, which is four spacings of the lower half of the modes. The modes have Bose–Einstein statistics, and the structure is frozen at every temperature. Anharmonicity, the long free paths of sound waves, any electrons' heat and a film's interfaces are left out.", "known_error": "It usually reads low, and it failed its check on films. For about 55 bulk oxide glasses at room temperature, it gave a median 0.8 of the measured value, and 0.65 to 1.1 for eight in ten. About a quarter of those were measured as diffusivities, which we multiplied by our own heat capacities. For 19 oxide and nitride films the median was 0.8 too, but that range was 0.5 to 1.6, and it predicted the changes between one laboratory's films no better than assuming none. In–Zn and In–Ga–Zn oxides read 0.45 to 0.75, and no oxide of Hf or Zr could be checked. Other temperatures are nearly unchecked, and the cold values can be much lower still, as Si₃N₄'s was at 100 K.", "at_300_k_w_per_m_k": 1.19, "along_x_y_and_z_at_300_k_w_per_m_k": [1.11, 1.26, 1.18], "by_temperature_w_per_m_k": {"100 K": 0.517, "150 K": 0.774, "200 K": 0.96, "250 K": 1.09, "300 K": 1.19, "400 K": 1.3, "500 K": 1.37, "600 K": 1.41}}, "dielectric_response": {"method": "Perturbation theory in r²SCAN+rVV10 by our DFT code, on a shifted 2×2×2 mesh, with the ions' part from the harmonic modes at Γ. One soft mode can dominate that part in a cell.", "known_error": "These weren't themselves checked against measurements. In 356 oxide cells both constants were a median 2% above those of a method in VASP, whose static constant erred by about 25% against measured oxides. That one was 1.6 to 1.8 times too high for five of nine films with much La or Zr, and only 0.4 to 0.6 of the four highest measured constants, those of Nb₂O₅, SrTa₂O₆, LaLuO₃ and a bismuth borate.", "electronic_dielectric_constant": 5.88, "static_dielectric_constant": 49.1, "mean_born_charges_e": {"Bi": 4.9, "O": -2.78, "Ti": 5.45}}, "run_times": ["r²SCAN+rVV10 relaxation, perturbation theory with a field and Allen–Feldman sums in our DFT code (97 atoms): 483 s on 16 vCPUs (AMD EPYC)."]}